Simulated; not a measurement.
{"series": "Core levels of the products of the adsorption of MoCl5 on metals with adsorbed O", "what_changes": "the metal, with its usual cover of O", "about": "These values are gathered from the members' own records, and the series may have further members that aren't given here. A pair of members is compared in the methods that have both. The methods disagree on it if two put it in opposite orders, each by more than any stated margin, and it's otherwise too close to tell if one is within that margin. Signs are counted likewise. A percentage is null where the mean size is within the margin. Agreement between methods doesn't show that they're right.", "quantities": [{"quantity": "Mo 3d5/2 binding energy from the Fermi level, in eV", "methods_and_checks": ["Plane-wave PAW DFT in VASP 6.6.1, as the difference of total energies with and without a core hole, corrected on a surface for the hole's periodic images. Each functional takes the same structure, which r²SCAN+rVV10 in our DFT code relaxed, mostly from a learned potential's proposal. Each element's binding energies are tied to one measured line, so the functionals' agreement on their size shows little, and it's their changes between members that test them. The runs have a frozen core, and on our test molecules r²SCAN's 2p shifts of Al, Si, P and S were on average 6 to 7% larger than all-electron PySCF's, by up to 0.6 eV, and some metals' were off by as large a share or more. A small shift whose initial- and final-state parts nearly cancel can be off by a larger one. A member with unlike atoms of an element gives the sort that its note names. Unless the quantity names an element, that atom can be of another element from one member to the next, as the one that binds comes first. Outside metals each face has its own zero, its vacuum level, so a change of binding energy between faces includes that of their potentials, and spectra wouldn't show it as it stands. Members can differ in their site and coverage, and their own records have the known errors."], "members": [{"member": "Mo(110), with half a layer of O in threefold hollows (2×1)", "note": "3d5/2 of Mo in Cl4Mo, bonded to 4 Cl, and to 2 O of the surface; its own record has a doubt; its sort is unchecked against measurements", "r²SCAN": 228.74, "RPBE": 228.72, "PBEsol": 228.71}, {"member": "Ru(0001), with a quarter layer of O in hcp hollows (2×2)", "note": "3d5/2 of Mo in Cl4Mo, bonded to 4 Cl, and to 3 Ru of the surface; its sort is unchecked against measurements", "r²SCAN": 228.65, "RPBE": 228.51, "PBEsol": 228.5}, {"member": "Ir(111), with a quarter layer of O in fcc hollows (2×2)", "note": "3d5/2 of Mo in Cl4Mo, bonded to 4 Cl, and to O and 2 Ir of the surface; its sort is unchecked against measurements", "r²SCAN": 229.42, "RPBE": 229.26, "PBEsol": 229.24}], "agreement": {"margin": 0.1, "all methods": {"on_each_member's_sign": {"agree": 3, "disagree": 0}, "on_each_pair's_order": {"agree": 2, "disagree": 0, "too_close_to_tell": 1}}, "RPBE against r²SCAN": {"on_each_member's_sign": {"agree": 3, "disagree": 0}, "on_each_pair's_order": {"agree": 2, "disagree": 0, "too_close_to_tell": 1}, "mean_difference": -0.107, "mean_absolute_difference_as_percent_of_the_mean_size": 0.0, "mean_absolute_difference_in_changes_between_members_as_percent_of_their_mean_size": 18.2}, "PBEsol against r²SCAN": {"on_each_member's_sign": {"agree": 3, "disagree": 0}, "on_each_pair's_order": {"agree": 2, "disagree": 0, "too_close_to_tell": 1}, "mean_difference": -0.12, "mean_absolute_difference_as_percent_of_the_mean_size": 0.1, "mean_absolute_difference_in_changes_between_members_as_percent_of_their_mean_size": 19.5}}}, {"quantity": "Cl 2p3/2 binding energy from the Fermi level, in eV", "methods_and_checks": ["Plane-wave PAW DFT in VASP 6.6.1, as the difference of total energies with and without a core hole, corrected on a surface for the hole's periodic images. Each functional takes the same structure, which r²SCAN+rVV10 in our DFT code relaxed, mostly from a learned potential's proposal. Each element's binding energies are tied to one measured line, so the functionals' agreement on their size shows little, and it's their changes between members that test them. The runs have a frozen core, and on our test molecules r²SCAN's 2p shifts of Al, Si, P and S were on average 6 to 7% larger than all-electron PySCF's, by up to 0.6 eV, and some metals' were off by as large a share or more. A small shift whose initial- and final-state parts nearly cancel can be off by a larger one. A member with unlike atoms of an element gives the sort that its note names. Unless the quantity names an element, that atom can be of another element from one member to the next, as the one that binds comes first. Outside metals each face has its own zero, its vacuum level, so a change of binding energy between faces includes that of their potentials, and spectra wouldn't show it as it stands. Members can differ in their site and coverage, and their own records have the known errors."], "members": [{"member": "Mo(110), with half a layer of O in threefold hollows (2×1)", "note": "2p3/2 of Cl, bonded to 3 Mo of the surface; its sort is unchecked against measurements", "r²SCAN": 198.84, "RPBE": 198.93, "PBEsol": 198.99}, {"member": "Ru(0001), with a quarter layer of O in hcp hollows (2×2)", "note": "2p3/2 of Cl, bonded to 3 Ru of the surface; its sort is unchecked against measurements", "r²SCAN": 198.35, "RPBE": 198.45, "PBEsol": 198.52}, {"member": "Ir(111), with a quarter layer of O in fcc hollows (2×2)", "note": "2p3/2 of Cl, bonded to Ir of the surface; its sort is unchecked against measurements", "r²SCAN": 196.76, "RPBE": 196.93, "PBEsol": 197.0}], "agreement": {"margin": 0.1, "all methods": {"on_each_member's_sign": {"agree": 3, "disagree": 0}, "on_each_pair's_order": {"agree": 3, "disagree": 0}}, "RPBE against r²SCAN": {"on_each_member's_sign": {"agree": 3, "disagree": 0}, "on_each_pair's_order": {"agree": 3, "disagree": 0}, "mean_difference": 0.12, "mean_absolute_difference_as_percent_of_the_mean_size": 0.1, "mean_absolute_difference_in_changes_between_members_as_percent_of_their_mean_size": 3.8}, "PBEsol against r²SCAN": {"on_each_member's_sign": {"agree": 3, "disagree": 0}, "on_each_pair's_order": {"agree": 3, "disagree": 0}, "mean_difference": 0.187, "mean_absolute_difference_as_percent_of_the_mean_size": 0.1, "mean_absolute_difference_in_changes_between_members_as_percent_of_their_mean_size": 4.3}}}, {"quantity": "shift from the substrate's own line, of a surface atom that the species has changed, in eV", "methods_and_checks": ["Plane-wave PAW DFT in VASP 6.6.1, as the difference of total energies with and without a core hole, corrected on a surface for the hole's periodic images. Each functional takes the same structure, which r²SCAN+rVV10 in our DFT code relaxed, mostly from a learned potential's proposal. Each element's binding energies are tied to one measured line, so the functionals' agreement on their size shows little, and it's their changes between members that test them. The runs have a frozen core, and on our test molecules r²SCAN's 2p shifts of Al, Si, P and S were on average 6 to 7% larger than all-electron PySCF's, by up to 0.6 eV, and some metals' were off by as large a share or more. A small shift whose initial- and final-state parts nearly cancel can be off by a larger one. A member with unlike atoms of an element gives the sort that its note names. Unless the quantity names an element, that atom can be of another element from one member to the next, as the one that binds comes first. Outside metals each face has its own zero, its vacuum level, so a change of binding energy between faces includes that of their potentials, and spectra wouldn't show it as it stands. Members can differ in their site and coverage, and their own records have the known errors."], "members": [{"member": "Mo(110), with half a layer of O in threefold hollows (2×1)", "note": "3d5/2 of surface Mo bonded to O and 10 Mo, and to Cl of the species; its sort is unchecked against measurements", "r²SCAN": 0.22, "RPBE": 0.17, "PBEsol": 0.17}, {"member": "Ru(0001), with a quarter layer of O in hcp hollows (2×2)", "note": "3d5/2 of surface Ru bonded to 9 Ru, and to Cl of the species; its sort is unchecked against measurements", "r²SCAN": -0.42, "RPBE": -0.38, "PBEsol": -0.35}, {"member": "Ir(111), with a quarter layer of O in fcc hollows (2×2)", "note": "4f7/2 of surface Ir bonded to 9 Ir, and to Cl and Mo of the species; its sort is unchecked against measurements", "r²SCAN": -0.34, "RPBE": -0.33, "PBEsol": -0.32}], "agreement": {"margin": 0.1, "all methods": {"on_each_member's_sign": {"agree": 3, "disagree": 0}, "on_each_pair's_order": {"agree": 2, "disagree": 0, "too_close_to_tell": 1}}, "RPBE against r²SCAN": {"on_each_member's_sign": {"agree": 3, "disagree": 0}, "on_each_pair's_order": {"agree": 2, "disagree": 0, "too_close_to_tell": 1}, "mean_difference": 0.0, "mean_absolute_difference_as_percent_of_the_mean_size": 10.2, "mean_absolute_difference_in_changes_between_members_as_percent_of_their_mean_size": 14.1}, "PBEsol against r²SCAN": {"on_each_member's_sign": {"agree": 3, "disagree": 0}, "on_each_pair's_order": {"agree": 2, "disagree": 0, "too_close_to_tell": 1}, "mean_difference": 0.0133, "mean_absolute_difference_as_percent_of_the_mean_size": 14.3, "mean_absolute_difference_in_changes_between_members_as_percent_of_their_mean_size": 18.8}}}]}